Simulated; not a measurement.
{"formula": "LaNi5", "space_group": "P6/mmm", "property": "electric field gradients and quadrupole couplings", "method": {"name": "r²SCAN", "program": "our DFT code", "known_error": "In our tests on 74 crystals, none a known magnet or with a U, 83 quadrupole couplings lay typically 10% from the measured ones, but small ones can be far off, and in four salts with nearly degenerate d orbitals Fe's Mössbauer splittings were mostly 1.6 to 3 times too large."}, "notes": ["The gradients are for atoms at rest. Vzz is the tensor's principal value of largest size. A coupling is the size of eQVzz/h, for the isotope's tabulated quadrupole moment Q (Stone, IAEA, INDC(NDS)-0833, 2021). A site's number counts its element's sites in the structure's order.", "The gradients are those of the magnetic state, whose order, uneven filling of the orbitals or slight distortion can give a site a gradient or an asymmetry that the structure's symmetry forbids. Where it makes a site's atoms differ, the largest is given. An NQR line leaves out the hyperfine field of that order, which would split it.", "The remaining notes are on the crystal's structure and ground state.", "r²SCAN can give a metal moments that are too large, or that the real one lacks, and can choose the wrong order."], "caution": "Some of these results are doubtful; see the notes after them.", "values": {"sites": {"La": {"Vzz_1e21_V_per_m2": 6.95, "asymmetry": 0.0, "Vzz_axis": "along c", "isotope": "139La", "quadrupole_coupling_size_MHz": 34.6, "highest_NQR_line_MHz": 7.42}, "Ni1": {"Vzz_1e21_V_per_m2": -1.02, "asymmetry": 0.0, "isotope": "61Ni", "quadrupole_coupling_size_MHz": 3.98, "highest_NQR_line_MHz": 1.99}, "Ni2": {"Vzz_1e21_V_per_m2": 2.5, "asymmetry": 0.87, "isotope": "61Ni", "quadrupole_coupling_size_MHz": 9.79, "highest_NQR_line_MHz": 5.48}}}, "structure": {"cell": {"a": 4.96, "c": 3.938}, "sites": [["La", "1a", 0, 0, 0], ["Ni", "2c", "1/3", "2/3", 0], ["Ni", "3g", 0.5, 0, 0.5]], "relaxed_in": "r²SCAN", "starting_structure": "a measured one from the Crystallography Open Database"}, "ground_state": {"method": "r²SCAN", "program": "our DFT code", "energy_above_hull_meV_per_atom": 0, "magnetic_order": "ferromagnetic"}, "notes_on_the_results": {"notes": ["The gradient at Ni1 and Ni2 is less sure than the known error says. In our repeats of gradients over 0.3 × 10²¹ V/m² that passed our other checks, our DFT code's and VASP's sizes differed by over a quarter at 17 of 48 sites of Ni and 12 of 44 of Ir, against 4% of all others.", "At Ni1 and Ni2, a coarser mesh of k-points may change the gradient by up to a quarter, or by 0.04 × 10²¹ V/m² where it is small.", "Where the asymmetry is near 1, Vzz's sign and axis say little."]}, "run_times": {"this_property": ["Our DFT code, r²SCAN single point with electric field gradients (6 atoms, 6,069 k-points, spin-polarised): 21 s on 16 vCPUs (AMD EPYC).", "Our DFT code, r²SCAN single point with electric field gradients (6 atoms, 2,704 k-points, spin-polarised): 48 s on 4 vCPUs (AMD EPYC).", "Together these used 8.8 vCPU-minutes."]}}